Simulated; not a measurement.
{"formula": "Mg3(BO3)(OH)3", "space_group": "P6_3/m", "property": "orbital make-up of the electronic states", "method": {"name": "r²SCAN, with Löwdin's projections of the states", "program": "our DFT code", "known_error": "In our tests on 61 crystals, our DFT code and VASP agreed within 0.05 eV on a centre and 1 point on a share nine times in ten, but another choice of orbitals often changes a share by 10 to 60% of itself, and typically moves a centre by 0.1 eV, or by 0.3 for an early metal's d and 0.7 for a metal's p."}, "notes": ["Our DFT code projects the states on free atoms' orbitals, made orthogonal by Löwdin's method, and our own script averages over energy, so counts and shares are approximate.", "A shell's centre is the mean energy of the middle 80% of its filled states, over all its element's atoms, and its marks are the means around their 10% and 90% points. Its count includes its share of the bonds, so a formally empty shell has one too.", "What a shell has below the lowest energy that is counted, as in the 2s bands of N, O and F, is left out, so its count can be short.", "Energies are from the valence-band top, and states are counted down to −12 eV. A shell may have gaps between its marks, so its centre is a mean and needn't be a level. Weight in a distant band can pull a mark far out, and the centre too.", "The shares of the highest filled and the lowest empty state are means over any states that are degenerate with them. Those within 0.3 eV can differ, since a flatter band nearby can outweigh that state.", "The rest of the states lies in shells that aren't named, such as most elements' outer s, or in no orbital, as between the atoms. At the lowest empty state it is so large that the named shells are a poor description. Most metals' empty p shells aren't projected on, so their neighbours' counts and shares take in part of that weight.", "The remaining notes are on the crystal's structure and ground state.", "The gap in r²SCAN is typically 20 to 30% too narrow, by our tests."], "structure": {"cell": {"a": 9.013, "c": 3.15}, "sites": [["Mg", "6h", 0.3767, 0.0336, 0.25], ["H", "6h", 0.1712, 0.1667, 0.25], ["B", "2c", "1/3", "2/3", 0.25], ["O", "6h", 0.1572, 0.6013, 0.25], ["O", "6h", 0.292, 0.2064, 0.25]], "relaxed_in": "r²SCAN", "starting_structure": "a calculated one from the Materials Project"}, "values": {"filled_shells": {"H 1s": {"electrons_per_atom": 0.3, "centre_eV": -5.37, "lower_mark_eV": -5.9, "upper_mark_eV": -4.1}, "B 2p": {"electrons_per_atom": 1.0, "centre_eV": -3.94, "lower_mark_eV": -5.4, "upper_mark_eV": -2.5}, "O 2p": {"electrons_per_atom": 5.2, "centre_eV": -2.47, "lower_mark_eV": -5.5, "upper_mark_eV": -0.5}}, "shares_within_0.3_eV_of_the_valence_band_top_percent": {"O 2p": 98, "the rest": 2}, "shares_within_0.3_eV_of_the_conduction_band_bottom_percent": {"H 1s": 41, "O 2p": 21, "the rest": 37}, "shares_of_the_highest_filled_state_percent": {"O 2p": 98, "the rest": 2}, "shares_of_the_lowest_empty_state_percent": {"H 1s": 39, "O 2p": 17, "the rest": 45}}, "ground_state": {"method": "r²SCAN", "program": "our DFT code", "energy_above_hull_meV_per_atom": 11, "magnetic_order": "none"}, "run_times": {"this_property": ["Our DFT code, r²SCAN single point with density of states (26 atoms, 128 k-points, 882-point k-mesh for the density of states): 12 s on 16 vCPUs (AMD EPYC)."]}}